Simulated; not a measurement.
{"material": "Ag₃Sb on Ge(001)", "family": "metallic compounds on silicon and germanium", "design": {"semiconductor": "Ge", "face": "(001)", "contact": "Ag3Sb"}, "name": "Ag₃Sb on Ge(001)", "semiconductor": "Ge", "semiconductor_face": "(001)", "contact": "Ag3Sb", "contact_structure": "relaxed from COD 1510041", "contact_space_group": "Pmmn", "spin": "none, so any magnetic order is left out", "terminating_element": null, "segregated_element": null, "method": "Periodic cells of alternating semiconductor and contact, each with two interfaces and its own orientation of the contact, which takes the strain. The learned potential PET-MAD chose each cell's endings and arrangement. Our DFT code then relaxed all but the semiconductor's middle in r²SCAN (PAW, 480 eV). A barrier joins r²SCAN's Fermi level to the bulk's HSE06 band edges through the electrostatic potential in that middle, with spin–orbit coupling in the valence edge. It and the interface energy are means of the cell's two interfaces. The interface energy is against the bulk semiconductor and the strained contact, whose strain energy is the learned potential's, at the chemical potentials given, which are in the middle of any range that is left free, and against the pure element for any added atoms. That with no reservoir has each cell at the potentials that favour it least, of those that the two crystals allow. A relaxation has settled once its forces are under 0.12 eV/Å and the next step promises under 0.03 eV, or once they are under 0.35 eV/Å and two steps have gained under 0.03 eV.", "check_against_measurements": {"summary": "This method failed its comparison with measurements on such contacts. Against published barriers of 12 compound contacts on Si and Ge, half of them sputtered nitrides and most with one reading, it was 0.30 eV off (root mean square). The difference between two contacts was 0.36 eV off, which is worse than the 0.26 eV of predicting none, and had the right sign in only 7 of 18 pairs that differ by 0.2 eV or more. Three of the nitrides, including the worst miss, had an amorphous layer at the interface, which the calculation lacks, but it fails without them too. SiGe and interface energies are unchecked. So these values are this method's, and aren't known to be a real contact's.", "properties": {}}, "known_limit": "In the comparison with measurements, six of the seven contacts on Ge whose electron barriers were calculated under 0.35 eV measure 0.49 to 0.60 eV. So a low calculated electron barrier on Ge, or a high one for holes, is probably not a real contact's.", "notes": ["every interface is clean and at 0 K; the search lets the outer 3 to 4 Å of each crystal mix, which for a reactive metal can take up most or all of the contact, as that may be only 11 Å thick", "the search is short and can miss the lowest arrangement, and the barriers have no image lowering or band bending", "the k-mesh is shifted to leave out the zone's centre, so states at a band's very edge aren't sampled; a negative barrier means that the Fermi level lies in the band, and its size is rough", "VASP supplied the band edges' small steps from the k-mesh to the true extrema, and the spin–orbit shift"], "caution": "Some of these results are doubtful; see the notes after them.", "electron_barrier_eV": 0.62, "hole_barrier_eV": 0.03, "hse06_band_gap_eV": 0.65, "interface_energy_J_per_m2": 0.56, "interface_energy_with_no_reservoir_J_per_m2": 0.56, "values_are": "means over the cells", "cells_without_a_result": 0, "barrier_standard_error_eV": 0.1, "barrier_standard_error_is": "from the 0.14 eV by which such a contact's cells usually scatter", "chemical_potentials_against_the_elements_eV": {"Ge": 0.0, "Ag": 0.04, "Sb": 0.04}, "cells": [{"contact_face": "(111)", "contact_strains_percent": [2.4, -6.5], "area_angstrom2": 96.6, "formula": "Ag51Ge102Sb21", "electron_barrier_eV": 0.63, "hole_barrier_eV": 0.02, "interface_energy_J_per_m2": 0.54, "rough_electron_barriers_at_the_semiconductors_upper_and_lower_faces_from_the_field_in_its_middle_eV": [0.68, 0.58], "k_mesh": [4, 2, 1], "largest_force_eV_per_angstrom": 0.059, "relaxation_settled": true, "thickest_mixed_layer_angstrom": 0.0, "contact_atoms": 72, "contact_atoms_over_3.6_angstrom_from_the_semiconductors": 55, "structure_from_the_learned_potential": {"lattice_angstrom": [[8.027, 0.0, 0.0], [0.0, 12.04, 0.0], [1.384, -3.616, 40.001]], "species": ["Sb", "Sb", "Ag", "Ag", "Ag", "Ag", "Ag", "Ag", "Ag", "Sb", "Ag", "Ag", "Ag", "Ag", "Sb", "Sb", "Sb", "Ag", "Sb", "Ge", "Ge", "Ge", "Ge", "Ge", "Ge", "Ge", "Ge", "Ge", "Ge", "Ge", "Ge", "Ge", "Ge", "Ge", "Ge", "Ge", "Ge", "Ge", "Ge", "Ge", "Ge", "Ge", "Ge", "Ge", "Ge", "Ge", "Ge", "Ge", "Ge", "Ge", "Ge", "Ge", "Ge", "Ge", "Ge", "Ge", "Ge", "Ge", "Ge", "Ge", "Ge", "Ge", "Ge", "Ge", "Ge", "Ge", "Ge", "Ge", "Ge", "Ge", "Ge", "Ge", "Ge", "Ge", "Ge", "Ge", "Ge", "Ge", "Ge", "Ge", "Ge", "Ge", "Ge", "Ge", "Ge", "Ge", "Ge", "Ge", "Ge", "Ge", "Ge", "Ge", "Ge", "Ge", "Ge", "Ge", "Ge", "Ge", "Ge", "Ge", "Ge", "Ge", "Ge", "Ge", "Ge", "Ge", "Ge", "Ge", "Ge", "Ge", "Ge", "Ge", "Ge", "Ge", "Ge", "Ge", "Ge", "Ge", "Ge", "Ge", "Ge", "Sb", "Sb", "Sb", "Ag", "Sb", "Ag", "Ag", "Ag", "Ag", "Ag", "Ag", "Ag", "Ag", "Ag", "Ag", "Sb", "Sb", "Ag", "Ag", "Ag", "Ag", "Sb", "Sb", "Ag", "Ag", "Ag", "Ag", "Ag", "Ag", "Ag", "Ag", "Sb", "Sb", "Ag", "Ag", "Ag", "Ag", "Sb", "Sb", "Ag", "Ag", "Ag", "Ag", "Ag", "Ag", "Ag", "Ag", "Sb", "Sb", "Ag", "Ag", "Ag", "Ag"], "cartesian_positions_angstrom": [[2.959, 6.624, -16.799], [6.99, 0.577, -16.387], [0.172, 9.983, -15.92], [4.454, 4.013, -15.932], [3.998, 1.119, -15.796], [1.47, 4.717, -15.442], [5.247, 10.549, -15.312], [6.314, 7.969, -14.878], [1.175, 1.784, -14.822], [6.836, 5.227, -14.738], [1.957, 8.189, -14.664], [2.256, 11.158, -14.541], [6.23, 2.5, -14.199], [7.404, 11.99, -13.415], [3.53, 3.964, -13.127], [4.163, 8.082, -13.062], [4.392, 0.03, -13.0], [0.58, 3.826, -12.941], [0.045, 8.159, -12.8], [7.972, 1.778, -11.542], [0.06, 5.84, -11.454], [8.03, 10.43, -11.429], [4.015, 5.996, -11.418], [3.941, 2.04, -11.332], [4.088, 10.044, -11.303], [6.074, 5.977, -10.026], [2.001, 10.104, -9.977], [6.037, 2.026, -10.002], [1.888, 1.928, -9.981], [2.003, 6.051, -9.971], [6.104, 10.072, -9.908], [1.997, 3.998, -8.587], [6.055, 8.0, -8.573], [2.01, 8.064, -8.561], [6.03, 4.014, -8.549], [5.996, 0.042, -8.511], [2.02, 12.042, -8.478], [4.032, 8.037, -7.14], [4.004, 4.002, -7.137], [8.039, 8.025, -7.113], [8.037, 4.015, -7.121], [8.014, 0.01, -7.094], [4.018, 0.014, -7.066], [4.012, 2.025, -5.67], [4.011, 6.021, -5.706], [4.019, 10.027, -5.68], [0.002, 2.017, -5.679], [0.005, 6.019, -5.687], [-0.006, 10.035, -5.683], [6.02, 10.033, -4.257], [6.02, 2.007, -4.257], [6.02, 6.02, -4.257], [2.007, 10.033, -4.257], [2.007, 2.007, -4.257], [2.007, 6.02, -4.257], [6.02, 12.04, -2.838], [6.02, 4.013, -2.838], [6.02, 8.027, -2.838], [2.007, 12.04, -2.838], [2.007, 4.013, -2.838], [2.007, 8.027, -2.838], [0.0, 8.027, -1.419], [0.0, 0.0, -1.419], [0.0, 4.013, -1.419], [4.013, 8.027, -1.419], [4.013, 0.0, -1.419], [4.013, 4.013, -1.419], [0.0, 10.033, 0.0], [0.0, 2.007, 0.0], [0.0, 6.02, 0.0], [4.013, 10.033, 0.0], [4.013, 2.007, 0.0], [4.013, 6.02, 0.0], [2.007, 6.02, 1.419], [2.007, 10.033, 1.419], [2.007, 2.007, 1.419], [6.02, 6.02, 1.419], [6.02, 10.033, 1.419], [6.02, 2.007, 1.419], [2.007, 8.027, 2.838], [2.007, 12.04, 2.838], [2.007, 4.013, 2.838], [6.02, 8.027, 2.838], [6.02, 12.04, 2.838], [6.02, 4.013, 2.838], [4.013, 4.013, 4.257], [4.013, 8.027, 4.257], [4.013, 0.0, 4.257], [8.027, 4.013, 4.257], [8.027, 8.027, 4.257], [8.027, 0.0, 4.257], [4.009, 6.023, 5.685], [4.002, 10.023, 5.687], [4.019, 2.014, 5.678], [8.027, 6.021, 5.685], [8.022, 10.024, 5.692], [8.014, 2.014, 5.679], [2.003, 2.01, 7.081], [6.017, 6.008, 7.107], [6.005, 9.998, 7.114], [2.005, 6.033, 7.118], [6.016, 2.055, 7.121], [1.999, 10.007, 7.131], [5.984, 0.005, 8.469], [2.065, 4.006, 8.509], [1.984, 12.048, 8.51], [5.97, 7.978, 8.565], [6.066, 4.056, 8.603], [1.954, 8.012, 8.603], [7.97, 0.02, 9.89], [4.002, 0.021, 9.913], [0.117, 4.037, 9.98], [4.022, 4.035, 10.009], [7.94, 7.936, 10.038], [3.973, 7.896, 10.031], [3.954, 10.015, 11.281], [7.988, 1.988, 11.335], [7.818, 10.064, 11.317], [4.318, 1.982, 11.394], [0.271, 5.983, 11.583], [3.793, 5.945, 11.612], [6.055, 5.533, 12.974], [2.118, 2.014, 12.921], [1.863, 10.141, 12.914], [6.227, 2.727, 12.954], [5.811, 10.365, 13.107], [1.958, 7.362, 13.207], [2.155, 4.682, 13.559], [7.186, 7.928, 14.138], [4.57, 0.749, 14.081], [4.441, 8.475, 14.786], [0.311, 2.808, 14.901], [1.831, 0.093, 15.054], [5.666, 6.035, 15.637], [1.388, 9.151, 15.497], [5.392, 3.196, 15.565], [2.767, 6.44, 15.913], [6.841, 0.566, 15.911], [2.671, 3.668, 16.266], [6.641, 9.742, 16.281], [3.89, 1.154, 16.853], [7.964, 7.26, 16.936], [3.619, 10.395, 16.921], [7.634, 4.442, 17.118], [1.016, 1.645, 17.5], [4.987, 7.8, 17.729], [0.793, 10.873, 17.766], [4.725, 4.848, 17.984], [2.149, 8.437, 18.498], [6.174, 2.288, 18.363], [1.779, 5.571, 18.662], [5.822, 11.49, 18.563], [7.265, 8.941, 19.306], [3.148, 2.811, 19.155], [2.964, -0.053, 19.379], [6.904, 6.1, 19.454], [4.283, 9.528, 20.085], [0.232, 3.502, 19.998], [3.895, 6.69, 20.28], [8.054, 0.614, 20.208], [1.426, 10.065, 20.924], [5.407, 3.997, 20.711], [1.044, 7.212, 21.02], [5.15, 1.154, 20.887], [2.275, 4.671, 21.734], [6.448, 10.704, 21.626], [2.112, 1.858, 21.819], [6.13, 7.855, 21.912], [7.482, 5.218, 22.399], [3.69, 11.201, 22.481], [3.182, 8.378, 22.681], [7.28, 2.386, 22.6], [4.457, 5.876, 23.126], [0.602, 11.835, 23.12]]}, "structure_relaxed_in_r2scan": {"lattice_angstrom": [[8.027, 0.0, 0.0], [0.0, 12.04, 0.0], [1.455, -3.587, 40.037]], "species": ["Sb", "Sb", "Ag", "Ag", "Ag", "Ag", "Ag", "Ag", "Ag", "Sb", "Ag", "Ag", "Ag", "Ag", "Sb", "Sb", "Sb", "Ag", "Sb", "Ge", "Ge", "Ge", "Ge", "Ge", "Ge", "Ge", "Ge", "Ge", "Ge", "Ge", "Ge", "Ge", "Ge", "Ge", "Ge", "Ge", "Ge", "Ge", "Ge", "Ge", "Ge", "Ge", "Ge", "Ge", "Ge", "Ge", "Ge", "Ge", "Ge", "Ge", "Ge", "Ge", "Ge", "Ge", "Ge", "Ge", "Ge", "Ge", "Ge", "Ge", "Ge", "Ge", "Ge", "Ge", "Ge", "Ge", "Ge", "Ge", "Ge", "Ge", "Ge", "Ge", "Ge", "Ge", "Ge", "Ge", "Ge", "Ge", "Ge", "Ge", "Ge", "Ge", "Ge", "Ge", "Ge", "Ge", "Ge", "Ge", "Ge", "Ge", "Ge", "Ge", "Ge", "Ge", "Ge", "Ge", "Ge", "Ge", "Ge", "Ge", "Ge", "Ge", "Ge", "Ge", "Ge", "Ge", "Ge", "Ge", "Ge", "Ge", "Ge", "Ge", "Ge", "Ge", "Ge", "Ge", "Ge", "Ge", "Ge", "Ge", "Ge", "Sb", "Sb", "Sb", "Ag", "Sb", "Ag", "Ag", "Ag", "Ag", "Ag", "Ag", "Ag", "Ag", "Ag", "Ag", "Sb", "Sb", "Ag", "Ag", "Ag", "Ag", "Sb", "Sb", "Ag", "Ag", "Ag", "Ag", "Ag", "Ag", "Ag", "Ag", "Sb", "Sb", "Ag", "Ag", "Ag", "Ag", "Sb", "Sb", "Ag", "Ag", "Ag", "Ag", "Ag", "Ag", "Ag", "Ag", "Sb", "Sb", "Ag", "Ag", "Ag", "Ag"], "cartesian_positions_angstrom": [[2.889, 6.609, -16.871], [6.98, 0.539, -16.359], [0.187, 9.985, -15.942], [4.414, 4.006, -15.902], [4.001, 1.098, -15.837], [1.464, 4.688, -15.477], [5.21, 10.543, -15.349], [6.344, 7.998, -14.881], [1.164, 1.808, -14.821], [6.843, 5.247, -14.838], [1.998, 8.215, -14.702], [2.283, 11.184, -14.583], [6.272, 2.509, -14.199], [7.468, 12.06, -13.343], [3.493, 3.913, -13.1], [4.17, 8.054, -13.045], [4.407, 0.033, -12.989], [0.569, 3.893, -12.964], [0.102, 8.107, -12.802], [7.963, 1.889, -11.517], [0.059, 5.834, -11.381], [8.032, 10.377, -11.448], [4.013, 5.963, -11.415], [3.945, 2.018, -11.299], [4.063, 10.036, -11.308], [6.058, 5.984, -9.997], [1.983, 10.087, -9.975], [6.035, 2.027, -9.968], [1.882, 1.935, -9.962], [2.017, 6.049, -9.935], [6.095, 10.056, -9.928], [2.006, 3.997, -8.562], [6.039, 8.008, -8.56], [2.013, 8.064, -8.541], [6.031, 4.017, -8.522], [5.996, 0.023, -8.52], [2.008, 12.034, -8.482], [4.028, 8.046, -7.123], [4.008, 4.001, -7.121], [8.034, 8.018, -7.112], [8.04, 4.017, -7.109], [8.008, -0.001, -7.098], [4.014, 0.009, -7.076], [4.014, 2.017, -5.672], [4.01, 6.024, -5.701], [4.019, 10.034, -5.676], [0.002, 2.009, -5.682], [0.006, 6.017, -5.682], [-0.007, 10.03, -5.684], [6.02, 10.033, -4.257], [6.02, 2.007, -4.257], [6.02, 6.02, -4.257], [2.007, 10.033, -4.257], [2.007, 2.007, -4.257], [2.007, 6.02, -4.257], [6.02, 12.04, -2.838], [6.02, 4.013, -2.838], [6.02, 8.027, -2.838], [2.007, 12.04, -2.838], [2.007, 4.013, -2.838], [2.007, 8.027, -2.838], [0.0, 8.027, -1.419], [0.0, 0.0, -1.419], [0.0, 4.013, -1.419], [4.013, 8.027, -1.419], [4.013, 0.0, -1.419], [4.013, 4.013, -1.419], [0.0, 10.033, 0.0], [0.0, 2.007, 0.0], [0.0, 6.02, 0.0], [4.013, 10.033, 0.0], [4.013, 2.007, 0.0], [4.013, 6.02, 0.0], [2.007, 6.02, 1.419], [2.007, 10.033, 1.419], [2.007, 2.007, 1.419], [6.02, 6.02, 1.419], [6.02, 10.033, 1.419], [6.02, 2.007, 1.419], [2.007, 8.027, 2.838], [2.007, 12.04, 2.838], [2.007, 4.013, 2.838], [6.02, 8.027, 2.838], [6.02, 12.04, 2.838], [6.02, 4.013, 2.838], [4.013, 4.013, 4.257], [4.013, 8.027, 4.257], [4.013, 0.0, 4.257], [8.027, 4.013, 4.257], [8.027, 8.027, 4.257], [8.027, 0.0, 4.257], [4.005, 6.022, 5.686], [3.994, 10.027, 5.687], [4.021, 2.014, 5.684], [8.029, 6.019, 5.684], [8.02, 10.025, 5.694], [8.014, 2.014, 5.678], [1.999, 2.012, 7.082], [6.017, 6.01, 7.102], [5.998, 9.998, 7.109], [2.001, 6.028, 7.122], [6.023, 2.057, 7.127], [1.995, 10.02, 7.139], [5.985, 0.001, 8.464], [2.062, 3.999, 8.511], [1.976, 12.064, 8.523], [5.959, 7.984, 8.553], [6.072, 4.065, 8.604], [1.94, 8.018, 8.589], [7.954, 0.035, 9.913], [4.005, 0.035, 9.911], [0.122, 4.067, 9.991], [4.027, 4.033, 9.992], [7.931, 7.935, 10.022], [3.951, 7.883, 10.01], [3.946, 10.012, 11.242], [7.97, 2.012, 11.351], [7.823, 10.056, 11.32], [4.33, 1.989, 11.388], [0.29, 6.026, 11.592], [3.76, 5.936, 11.595], [6.039, 5.554, 12.928], [2.109, 1.995, 12.902], [1.881, 10.085, 12.914], [6.2, 2.775, 12.959], [5.795, 10.327, 13.076], [1.98, 7.323, 13.227], [2.202, 4.645, 13.58], [7.23, 7.893, 14.129], [4.6, 0.741, 14.04], [4.446, 8.402, 14.701], [0.3, 2.811, 14.87], [1.86, 0.061, 15.022], [5.708, 5.997, 15.614], [1.4, 9.138, 15.492], [5.378, 3.182, 15.56], [2.759, 6.457, 15.93], [6.817, 0.61, 15.937], [2.677, 3.668, 16.253], [6.65, 9.753, 16.161], [3.871, 1.144, 16.82], [7.943, 7.299, 16.936], [3.646, 10.355, 16.932], [7.666, 4.415, 17.145], [1.042, 1.617, 17.452], [5.035, 7.771, 17.685], [0.789, 10.844, 17.72], [4.742, 4.837, 17.978], [2.133, 8.458, 18.543], [6.153, 2.29, 18.369], [1.772, 5.599, 18.669], [5.82, 11.488, 18.558], [7.207, 8.96, 19.369], [3.128, 2.794, 19.144], [2.97, -0.078, 19.344], [6.949, 6.105, 19.439], [4.256, 9.534, 20.103], [0.221, 3.521, 20.008], [3.924, 6.665, 20.239], [8.119, 0.594, 20.167], [1.42, 10.064, 20.95], [5.43, 4.018, 20.702], [1.069, 7.224, 21.061], [5.142, 1.164, 20.866], [2.279, 4.707, 21.737], [6.431, 10.754, 21.628], [2.078, 1.906, 21.846], [6.144, 7.899, 21.899], [7.485, 5.238, 22.44], [3.728, 11.203, 22.55], [3.224, 8.387, 22.681], [7.286, 2.393, 22.586], [4.467, 5.925, 23.12], [0.58, 11.857, 23.113]]}}, {"contact_face": "(100)", "contact_strains_percent": [6.8, -5.4], "area_angstrom2": 64.4, "formula": "Ag38Ge68Sb15", "electron_barrier_eV": 0.62, "hole_barrier_eV": 0.03, "interface_energy_J_per_m2": 0.59, "k_mesh": [4, 4, 1], "largest_force_eV_per_angstrom": 0.075, "relaxation_settled": true, "thickest_mixed_layer_angstrom": 0.0, "contact_atoms": 53, "contact_atoms_over_3.6_angstrom_from_the_semiconductors": 40, "structure_from_the_learned_potential": {"lattice_angstrom": [[8.027, 0.0, 0.0], [0.0, 8.027, 0.0], [0.496, -2.588, 41.389]], "species": ["Ag", "Ag", "Ag", "Ag", "Sb", "Sb", "Ag", "Ag", "Ag", "Ag", "Ag", "Ag", "Ag", "Ag", "Sb", "Sb", "Ge", "Ge", "Ge", "Ge", "Ge", "Ge", "Ge", "Ge", "Ge", "Ge", "Ge", "Ge", "Ge", "Ge", "Ge", "Ge", "Ge", "Ge", "Ge", "Ge", "Ge", "Ge", "Ge", "Ge", "Ge", "Ge", "Ge", "Ge", "Ge", "Ge", "Ge", "Ge", "Ge", "Ge", "Ge", "Ge", "Ge", "Ge", "Ge", "Ge", "Ge", "Ge", "Ge", "Ge", "Ge", "Ge", "Ge", "Ge", "Ge", "Ge", "Ge", "Ge", "Ge", "Ge", "Ge", "Ge", "Ge", "Ge", "Ge", "Ge", "Ge", "Ge", "Ge", "Ge", "Ge", "Ge", "Ge", "Ge", "Sb", "Sb", "Sb", "Ag", "Ag", "Ag", "Ag", "Ag", "Ag", "Sb", "Ag", "Ag", "Sb", "Ag", "Ag", "Ag", "Ag", "Sb", "Sb", "Ag", "Ag", "Ag", "Ag", "Ag", "Ag", "Ag", "Ag", "Sb", "Sb", "Ag", "Ag", "Ag", "Ag", "Sb", "Sb", "Ag", "Ag"], "cartesian_positions_angstrom": [[1.665, 3.81, -16.221], [5.676, 7.818, -16.227], [4.307, 2.446, -15.99], [0.297, 6.46, -15.974], [4.22, 5.328, -15.938], [0.204, 1.317, -15.912], [2.765, 7.98, -15.494], [6.772, 3.965, -15.488], [2.199, 5.447, -13.93], [6.196, 1.423, -13.927], [2.312, 2.402, -13.843], [6.317, 6.415, -13.842], [0.677, 7.964, -13.298], [4.694, 3.948, -13.302], [3.965, 8.029, -12.893], [7.987, 4.026, -12.898], [8.04, 1.733, -11.461], [4.03, 5.737, -11.456], [4.018, 2.25, -11.42], [8.034, 6.265, -11.417], [1.994, 2.039, -9.977], [6.038, 1.994, -9.985], [2.027, 6.005, -9.982], [6.011, 6.052, -9.975], [2.051, 8.034, -8.565], [6.064, 4.02, -8.564], [1.974, 4.023, -8.525], [5.988, 8.038, -8.526], [4.027, 4.015, -7.142], [8.041, 8.028, -7.142], [4.009, 0.007, -7.082], [8.023, 4.019, -7.081], [4.014, 6.011, -5.686], [4.013, 2.023, -5.682], [0.0, 6.036, -5.683], [0.001, 1.997, -5.685], [6.02, 2.007, -4.257], [6.02, 6.02, -4.257], [2.007, 2.007, -4.257], [2.007, 6.02, -4.257], [6.02, 4.013, -2.838], [6.02, 8.027, -2.838], [2.007, 4.013, -2.838], [2.007, 8.027, -2.838], [0.0, 0.0, -1.419], [0.0, 4.013, -1.419], [4.013, 0.0, -1.419], [4.013, 4.013, -1.419], [0.0, 2.007, 0.0], [0.0, 6.02, 0.0], [4.013, 2.007, 0.0], [4.013, 6.02, 0.0], [2.007, 6.02, 1.419], [2.007, 2.007, 1.419], [6.02, 6.02, 1.419], [6.02, 2.007, 1.419], [2.007, 8.027, 2.838], [2.007, 4.013, 2.838], [6.02, 8.027, 2.838], [6.02, 4.013, 2.838], [4.013, 4.013, 4.257], [4.013, 0.0, 4.257], [8.027, 4.013, 4.257], [8.027, 0.0, 4.257], [4.002, 6.027, 5.692], [4.02, 2.002, 5.681], [8.022, 6.022, 5.689], [8.017, 1.999, 5.673], [1.998, 2.012, 7.083], [6.013, 6.05, 7.112], [6.025, 1.962, 7.114], [1.994, 6.014, 7.135], [6.034, 4.008, 8.459], [1.967, 0.03, 8.528], [2.006, 3.981, 8.557], [6.001, 8.014, 8.622], [4.079, 3.88, 9.908], [7.978, 4.002, 9.947], [3.92, 0.024, 9.999], [0.026, 0.093, 10.047], [4.015, 5.916, 11.253], [0.022, 6.03, 11.382], [4.198, 1.982, 11.509], [7.784, 2.106, 11.529], [1.967, 2.448, 12.969], [5.954, 6.251, 13.003], [2.082, 5.379, 13.019], [5.944, 0.984, 13.167], [6.548, 3.584, 13.523], [2.32, 1.098, 15.481], [7.315, 1.841, 15.665], [5.121, 8.048, 15.707], [0.904, 4.162, 15.643], [4.552, 2.859, 15.582], [3.087, 6.07, 15.626], [6.212, 5.221, 15.771], [0.304, 7.152, 15.76], [6.013, 3.336, 18.047], [1.983, 7.399, 18.079], [6.915, 0.349, 18.135], [2.831, 4.436, 18.033], [0.906, 2.432, 18.03], [4.831, 6.407, 18.057], [3.943, 1.424, 18.073], [7.99, 5.422, 18.159], [7.191, 2.099, 20.453], [3.148, 6.123, 20.493], [5.166, 0.123, 20.492], [1.179, 4.097, 20.513], [6.323, 5.005, 20.504], [2.296, 1.007, 20.501], [4.265, 3.066, 20.518], [0.24, 7.084, 20.584], [6.042, 3.348, 22.903], [2.044, 7.355, 22.943], [6.806, 0.445, 23.054], [2.812, 4.444, 23.054], [0.822, 2.404, 22.935], [4.85, 6.416, 22.916], [3.98, 1.416, 22.905], [8.013, 5.408, 22.933]]}, "structure_relaxed_in_r2scan": {"lattice_angstrom": [[8.027, 0.0, 0.0], [0.0, 8.027, 0.0], [0.682, -2.602, 41.439]], "species": ["Ag", "Ag", "Ag", "Ag", "Sb", "Sb", "Ag", "Ag", "Ag", "Ag", "Ag", "Ag", "Ag", "Ag", "Sb", "Sb", "Ge", "Ge", "Ge", "Ge", "Ge", "Ge", "Ge", "Ge", "Ge", "Ge", "Ge", "Ge", "Ge", "Ge", "Ge", "Ge", "Ge", "Ge", "Ge", "Ge", "Ge", "Ge", "Ge", "Ge", "Ge", "Ge", "Ge", "Ge", "Ge", "Ge", "Ge", "Ge", "Ge", "Ge", "Ge", "Ge", "Ge", "Ge", "Ge", "Ge", "Ge", "Ge", "Ge", "Ge", "Ge", "Ge", "Ge", "Ge", "Ge", "Ge", "Ge", "Ge", "Ge", "Ge", "Ge", "Ge", "Ge", "Ge", "Ge", "Ge", "Ge", "Ge", "Ge", "Ge", "Ge", "Ge", "Ge", "Ge", "Sb", "Sb", "Sb", "Ag", "Ag", "Ag", "Ag", "Ag", "Ag", "Sb", "Ag", "Ag", "Sb", "Ag", "Ag", "Ag", "Ag", "Sb", "Sb", "Ag", "Ag", "Ag", "Ag", "Ag", "Ag", "Ag", "Ag", "Sb", "Sb", "Ag", "Ag", "Ag", "Ag", "Sb", "Sb", "Ag", "Ag"], "cartesian_positions_angstrom": [[1.545, 3.792, -16.165], [5.556, 7.81, -16.183], [4.224, 2.417, -16.007], [0.216, 6.43, -15.955], [4.154, 5.268, -15.933], [0.139, 1.264, -15.927], [2.7, 7.931, -15.397], [6.715, 3.906, -15.408], [2.128, 5.417, -13.908], [6.117, 1.394, -13.926], [2.251, 2.39, -13.805], [6.246, 6.414, -13.8], [0.6, 7.946, -13.308], [4.626, 3.926, -13.31], [3.918, 8.012, -12.827], [7.939, 4.012, -12.837], [8.084, 1.714, -11.476], [4.066, 5.712, -11.468], [4.056, 2.254, -11.42], [8.071, 6.267, -11.419], [2.026, 2.05, -9.98], [6.085, 1.994, -9.994], [2.069, 6.004, -9.987], [6.04, 6.061, -9.982], [2.085, 8.039, -8.572], [6.1, 4.025, -8.572], [1.989, 4.026, -8.519], [6.0, 8.041, -8.526], [4.05, 4.019, -7.157], [8.061, 8.032, -7.159], [4.027, 0.009, -7.077], [8.04, 4.02, -7.074], [4.019, 6.007, -5.689], [4.018, 2.031, -5.686], [0.004, 6.044, -5.687], [0.004, 1.992, -5.688], [6.02, 2.007, -4.257], [6.02, 6.02, -4.257], [2.007, 2.007, -4.257], [2.007, 6.02, -4.257], [6.02, 4.013, -2.838], [6.02, 8.027, -2.838], [2.007, 4.013, -2.838], [2.007, 8.027, -2.838], [0.0, 0.0, -1.419], [0.0, 4.013, -1.419], [4.013, 0.0, -1.419], [4.013, 4.013, -1.419], [0.0, 2.007, 0.0], [0.0, 6.02, 0.0], [4.013, 2.007, 0.0], [4.013, 6.02, 0.0], [2.007, 6.02, 1.419], [2.007, 2.007, 1.419], [6.02, 6.02, 1.419], [6.02, 2.007, 1.419], [2.007, 8.027, 2.838], [2.007, 4.013, 2.838], [6.02, 8.027, 2.838], [6.02, 4.013, 2.838], [4.013, 4.013, 4.257], [4.013, 0.0, 4.257], [8.027, 4.013, 4.257], [8.027, 0.0, 4.257], [3.999, 6.026, 5.696], [4.024, 2.002, 5.683], [8.026, 6.023, 5.691], [8.02, 2.0, 5.672], [2.001, 2.016, 7.078], [6.015, 6.049, 7.114], [6.032, 1.966, 7.118], [1.994, 6.008, 7.143], [6.034, 4.011, 8.467], [1.985, 0.035, 8.513], [2.006, 3.976, 8.558], [6.01, 8.011, 8.622], [4.072, 3.868, 9.918], [7.986, 3.949, 9.948], [3.932, 0.081, 9.999], [0.046, 0.09, 10.031], [4.021, 5.943, 11.208], [0.039, 6.002, 11.337], [4.256, 2.013, 11.556], [7.757, 2.068, 11.55], [1.979, 2.458, 12.923], [5.98, 6.225, 12.938], [2.096, 5.4, 12.988], [5.961, 0.93, 13.243], [6.512, 3.552, 13.46], [2.231, 1.217, 15.489], [7.33, 1.871, 15.699], [5.1, 8.029, 15.799], [0.88, 4.169, 15.663], [4.624, 2.76, 15.509], [3.041, 6.14, 15.623], [6.134, 5.24, 15.683], [0.27, 7.182, 15.766], [6.06, 3.325, 18.003], [2.036, 7.387, 18.032], [6.855, 0.402, 18.137], [2.724, 4.546, 18.083], [0.994, 2.397, 18.121], [4.91, 6.268, 18.111], [3.976, 1.453, 18.05], [8.008, 5.441, 18.133], [7.167, 2.1, 20.494], [3.115, 6.143, 20.524], [5.15, 0.117, 20.505], [1.161, 4.101, 20.572], [6.393, 4.955, 20.476], [2.336, 0.953, 20.478], [4.297, 3.02, 20.512], [0.176, 7.147, 20.653], [5.973, 3.417, 22.903], [2.034, 7.371, 22.934], [6.709, 0.578, 23.08], [2.76, 4.542, 23.115], [0.883, 2.367, 23.008], [4.913, 6.363, 22.958], [3.932, 1.451, 22.949], [8.02, 5.38, 22.972]]}}], "notes_on_the_results": {"notes": ["at hole barriers under 0.02 eV the Fermi level is inside r²SCAN's own valence band, whose holes may hold the barrier up"]}, "run_times": ["structure search with the learned potential PET-MAD, 2 runs (121 to 174 atoms): 347 to 545 s each on 16 vCPUs (Intel Xeon).", "r²SCAN relaxation in our DFT code (174 atoms): 343 s on 60 vCPUs (AMD EPYC).", "r²SCAN single point in our DFT code (174 atoms): 330 s on 60 vCPUs (AMD EPYC).", "r²SCAN relaxation in our DFT code (121 atoms): 176 s on 16 vCPUs (AMD EPYC).", "r²SCAN single point in our DFT code (121 atoms): 384 s on 16 vCPUs (AMD EPYC)."]}